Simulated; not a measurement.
{"formula": "CdZn4O5", "space_group": "I-4m2", "property": "self-trapping of a carrier as a small polaron", "of": {"carrier": "electron"}, "method": {"name": "r²SCAN supercell at one k-point, searched from several distortions in PBEsol, with the carrier's self-interaction avoided by taking its energy from an orbital of the distorted, neutral cell and its forces from a run with a twentieth of it", "program": "VASP 6.6.1, with our DFT code for the permittivities", "known_error": "In 34 cases in oxides and halides, of which only three were free holes, it agreed with measurement on whether a carrier traps itself."}, "notes": ["A starting distortion around a single atom was calculated for Zn and Cd, and for no other element.", "Only a few of the crystal's bonds and sites were distorted, so a trap elsewhere isn't ruled out.", "The remaining notes are on the crystal's structure and ground state.", "The gap of an oxide of Zn, Cd, In or tetravalent Sn in r²SCAN is often half the real one."], "structure": {"cell": {"a": 3.276, "c": 23.46}, "sites": [["Cd", "2a", 0, 0, 0], ["Zn", "4e", 0, 0, 0.2028], ["Zn", "4e", 0, 0, 0.3914], ["O", "2c", 0, 0.5, 0.25], ["O", "4f", 0, 0.5, 0.0615], ["O", "4f", 0, 0.5, 0.6557]], "relaxed_in": "r²SCAN", "starting_structure": "a calculated one, made by putting other elements into a structure from the Materials Project or the Crystallography Open Database and relaxing it with the learned potential PET-OMat"}, "values": {"trapping_energy_eV": 0.0}, "ground_state": {"method": "r²SCAN", "program": "our DFT code", "energy_above_hull_meV_per_atom": 38, "magnetic_order": "none"}, "notes_on_the_results": {"notes": ["The supercell has 90 atoms, and its images lie 9.8 Å apart. In that cell, at one mean-value k-point, away from Γ, VASP relaxed four starting distortions with PBEsol, in which none bound the electron, and then the likeliest of them with r²SCAN. In r²SCAN, at that k-point, the undistorted cell's lowest empty orbital is 59% on O, 25% on Zn and 16% on Cd, counting only what lies within spheres about the atoms, which would miss much of it if it is s-like.", "No self-trapped electron was found. From the likeliest starting structure it spread too far to count as localised in both functionals, even when the forces that it exerts on the atoms were artificially increased. So the trapping energy is given as 0. A large polaron, wider than the cell, isn't ruled out."]}, "run_times": {"this_property": ["Our DFT code, r²SCAN single point (10 atoms, 81 k-points): 4 s on 4 vCPUs (Intel Xeon 6975P-C).", "Our DFT code, r²SCAN DFPT Γ-point phonons, permittivity and Born charges with their ground state (10 atoms, 288 k-points, 1,944-point k-mesh for the density and further k-points of its own for the field's response): 9.3 min on 4 vCPUs (Intel Xeon 6975P-C)."]}}